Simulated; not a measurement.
{"formula": "AgBi2Se3Cl", "space_group": "P2_1/m", "property": "Seebeck coefficient against doping and temperature", "of": {"carriers": "holes"}, "method": {"name": "Boltzmann equation at a constant relaxation time, on r²SCAN's bands with spin–orbit coupling and without rVV10", "program": "The DFT code and BoltzTraP2 26.3.1", "known_error": "In our tests on 18 doped crystals with gaps under 1 eV in r²SCAN, it missed 76 measured coefficients by 24 μV/K in the median, and nine in ten by under 100. Our checks add no k-points between the lines that a note describes, so a value can occasionally be off by several times what they show, above all where many bands cross near an edge, as in a supercell."}, "notes": ["Each mass is that of one parabolic band with as many holes and the same conductivity or Seebeck coefficient. Those are of the holes alone, and count the undoped crystal's own among them.", "The values without an axis are for grains of all orientations side by side. In so low a symmetry the axes are the conductivity's principal ones, which are found anew at each doping and temperature.", "While one sign of carrier conducts, the coefficient depends on how the relaxation time changes with energy, and not on its length. The second set of values has scattering in proportion to the density of states, which in doped crystals missed measurements by more, nearly always falling short, and sometimes had the wrong sign.", "The highest power factor is sought among the dopings of 10¹⁷ to 10²¹ per cm³ that give the coefficient the carriers' own sign, and leave the Fermi level within 0.5 eV of the gap.", "Doping only moves the Fermi level in the static crystal's bands, which is crude at 10²¹ per cm³. Phonon drag and polarons are left out, and whether the crystal can be so doped or so heated isn't calculated.", "The remaining notes are on the crystal's structure and ground state.", "r²SCAN+rVV10 puts Cu's and Ag's filled d levels too high, so such a compound's gap is typically 0.6 to 1.1 eV too narrow, and can close.", "With spin–orbit coupling a gap in r²SCAN+rVV10 is usually too narrow, so it needn't be nearer the real one than the gap without."], "caution": "Some of these results are doubtful; see the notes after them.", "structure": {"cell": {"a": 8.025, "b": 4.105, "c": 11.145, "beta": 104.13}, "sites": [["Ag", "2e", 0.0488, 0.25, 0.4136], ["Bi", "2e", 0.1912, 0.25, 0.9329], ["Bi", "2e", 0.5334, 0.25, 0.3425], ["Se", "2e", 0.0458, 0.25, 0.151], ["Se", "2e", 0.2024, 0.25, 0.6649], ["Se", "2e", 0.69, 0.25, 0.5884], ["Cl", "2e", 0.5948, 0.25, 0.9021]], "relaxed_in": "r²SCAN+rVV10", "starting_structure": "a measured one from the Crystallography Open Database"}, "values": {"net_doping_per_cm3": [1e+18, 1e+19, 1e+20, 1e+21], "seebeck_coefficient_microvolt_per_K": {"300 K": [625, 427, 237, 76], "600 K": [407, 502, 312, 123], "900 K": [89, 295, 342, 152]}, "seebeck_coefficient_with_scattering_by_density_of_states_microvolt_per_K": {"300 K": [541, 346, 175, 70], "600 K": [-222, 416, 275, 109], "900 K": [-218, -96, 288, 133]}, "seebeck_coefficient_by_axis_microvolt_per_K": {"best conducting": {"300 K": [605, 408, 249, 78], "600 K": [259, 511, 318, 126], "900 K": [-49, 187, 349, 157]}, "second": {"300 K": [642, 444, 219, 82], "600 K": [498, 505, 319, 128], "900 K": [182, 358, 344, 157]}, "third": {"300 K": [628, 431, 243, 68], "600 K": [497, 489, 296, 111], "900 K": [234, 371, 329, 138]}}, "conductivity_over_relaxation_time_1e18_per_ohm_m_s": {"300 K": [0.049, 0.49, 4.8, 44], "600 K": [0.073, 0.45, 4.5, 42], "900 K": [0.61, 0.74, 4.2, 39]}, "conductivity_over_relaxation_time_by_axis_1e18_per_ohm_m_s": {"best conducting": {"300 K": [0.052, 0.51, 5.1, 51], "600 K": [0.083, 0.5, 5.0, 48], "900 K": [0.83, 0.86, 4.8, 46]}, "second": {"300 K": [0.049, 0.49, 4.9, 44], "600 K": [0.075, 0.44, 4.4, 43], "900 K": [0.59, 0.78, 4.2, 41]}, "third": {"300 K": [0.045, 0.45, 4.4, 37], "600 K": [0.061, 0.42, 4.0, 34], "900 K": [0.41, 0.57, 3.5, 31]}}, "undoped_seebeck_coefficient_microvolt_per_K": {"300 K": -58, "600 K": 29, "900 K": 60}, "undoped_seebeck_coefficient_with_scattering_by_density_of_states_microvolt_per_K": {"300 K": -808, "600 K": -383, "900 K": -226}, "undoped_seebeck_coefficient_by_axis_microvolt_per_K": {"best conducting": {"300 K": -367, "600 K": -156, "900 K": -76}, "second": {"300 K": 152, "600 K": 177, "900 K": 154}, "third": {"300 K": 268, "600 K": 207, "900 K": 210}}, "undoped_conductivity_over_relaxation_time_1e18_per_ohm_m_s": {"300 K": 0.00012, "600 K": 0.06, "900 K": 0.61}, "undoped_conductivity_over_relaxation_time_by_axis_1e18_per_ohm_m_s": {"best conducting": {"300 K": 0.00017, "600 K": 0.084, "900 K": 0.84}, "second": {"300 K": 0.0001, "600 K": 0.053, "900 K": 0.58}, "third": {"300 K": 9.5e-05, "600 K": 0.042, "900 K": 0.4}}, "undoped_carriers_of_each_sign_per_cm3": {"300 K": 1100000000000000.0, "600 K": 6.1e+17, "900 K": 7.2e+18}, "fermi_level_below_the_valence_band_top_eV": {"300 K": [-0.11, -0.05, 0.02, 0.13], "600 K": [-0.28, -0.17, -0.05, 0.12], "900 K": [-0.33, -0.28, -0.13, 0.09]}, "conductivity_mass_in_electron_masses": {"300 K": [0.58, 0.58, 0.59, 0.64], "600 K": [0.63, 0.63, 0.63, 0.67], "900 K": [0.67, 0.68, 0.68, 0.72]}, "seebeck_mass_in_electron_masses": {"300 K": [2.8, 2.8, 2.8, 2.6], "600 K": [2.6, 2.6, 2.6, 2.3], "900 K": [2.3, 2.3, 2.3, 2.1]}, "highest_power_factor_over_relaxation_time_1e10_W_per_m_K2_s": {"300 K": 34, "600 K": 69, "900 K": 92}, "doping_at_that_power_factor_per_cm3": {"300 K": 4e+20, "600 K": 6e+20, "900 K": 7e+20}, "seebeck_coefficient_at_that_power_factor_microvolt_per_K": {"300 K": 144, "600 K": 168, "900 K": 178}, "gap_of_these_bands_eV": 0.52}, "ground_state": {"method": "r²SCAN+rVV10", "program": "dft", "energy_above_hull_meV_per_atom": 0, "magnetic_order": "none"}, "notes_on_the_results": {"notes": ["The undoped crystal's own electrons and holes change the coefficient by 10 μV/K or more up to 10¹⁸ per cm³ at 600 K and up to 10¹⁹ at 900 K, and the second set's often at heavier doping and lower temperature too. Those values hang on the gap, and on giving electrons and holes the same relaxation time. r²SCAN usually makes a gap too narrow. HSE06 gives these bands a gap of 0.81 eV.", "The bands have a gap of 0.52 eV, against a gap of 0.75 eV without spin–orbit coupling.", "Within 0.3 eV of their top, the valence bands have maxima at a point near k = (0.5, 0.18, 0) (2 valleys), at a point near k = (0.1, 0, −0.08) (2 valleys, 0.02 eV lower), at the zone-boundary point k = (0, 0.5, 0) (one valley, 0.07 eV lower) and at a point near k = (0.48, 0.18, −0.06) (2 valleys, 0.12 eV lower). Here k is in the reciprocal axes of the conventional cell. Valleys with a barrier of under 15 meV between them count as one. Where two bands cross, the interpolation can make the crossing look like a valley.", "The sums count the calculated bands' states within 1.2 eV of the band edges, with BoltzTraP2's limit on the Fermi function's argument (fd._FD_XMAX) set to 60. For the second set, our script finds the mean squared velocity at each energy in bins of 0.005 meV, on up to eight randomly shifted k-meshes.", "BoltzTraP2 interpolated the bands from 1,351 k-points that symmetry leaves distinct, and misses further points near the edges by about 1 meV. The crystal's lattice planes lie up to 10.8 Å apart, so each k-point near a band edge was put on a line of 12 across the zone, at right angles to those planes. As a check, the sums were repeated with lines of half as many, and with a Fourier series that is smoother from one line to the next, each time with other random shifts. That changes the given tables of Seebeck coefficients and conductivities by 1% or less, with a coefficient's size taken as at least 86 μV/K and at most 500.", "The undoped values hang on the gap, and the coefficient above all on the assumption that electrons and holes have the same relaxation time. At 600 and 900 K the two sets disagree even in its sign, so the bands alone don't settle it. At 300 K they hold only for a perfect crystal, since a real one's defects can outnumber so few carriers."]}, "run_times": {"this_property": ["r²SCAN single point (14 atoms, 30 k-points): 15 s on 4 vCPUs (AMD EPYC).", "r²SCAN single point (14 atoms, 120 k-points): 10 s on 16 vCPUs (AMD EPYC).", "r²SCAN single point with band energies, 2 runs (14 atoms, 70 k-points): 16 s (bands at 79 k-points) and 20 s (bands at 134 k-points) on 16 vCPUs (AMD EPYC).", "r²SCAN single point with band energies, 3 runs (14 atoms, 70 k-points): from 20 s (bands at 5 k-points) to 22 s (bands at 10 k-points) on 4 vCPUs (AMD EPYC), summing to 63 s.", "r²SCAN+SOC single point with band energies, 5 runs (14 atoms, 60 k-points): from 47 s (bands at 133 k-points) to 2.7 min (bands at 120 k-points) on 16 vCPUs, summing to 8.2 min.", "r²SCAN+SOC single point with band energies, 5 runs (14 atoms, 60 k-points, bands at 169 k-points): 1.8 to 3.1 min each on 16 vCPUs (Intel Xeon), summing to 12 min.", "BoltzTraP2, band interpolation and Boltzmann transport, 3 runs (14 atoms, 9 bands): from 11 s to 16 s (both of those: 1,351 irreducible k-points) on 4 vCPUs (AMD EPYC), summing to 42 s.", "BoltzTraP2, band interpolation and search for valleys (14 atoms, 9 bands, 512 irreducible k-points): 4 s on 4 vCPUs (AMD EPYC).", "Together these used 5.8 vCPU-hours."]}}